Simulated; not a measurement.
{"formula": "Zr2BrCl3", "space_group": "P-6m2", "property": "relaxed structure and formation energy", "method": {"name": "r²SCAN+rVV10", "program": "dft", "known_error": "On layered crystals in our tests, it missed measured formation enthalpies by 0.08 eV per atom and volumes by 1.9% on average. Its competing phases and elements may have used any of our builds. Put on one zero, their energies agreed within 0.13 meV per atom in nine of ten, but about one magnetic run in fifty ended in another state."}, "notes": ["The hull is built from a list of measured and predicted phases of these elements, in the same method. Most of those were relaxed by a learned potential and then loosely by DFT, which in a few left the potential's cell as it was.", "In our tests the cohesive energies of 22 transition metals missed by 0.4 eV per atom on average, and a compound carries its elements' errors in proportion.", "A label such as Zr1 counts that element's sites, in the structure's order.", "The formation energy is relative to ω-Zr (lower in r²SCAN+rVV10 than its usual form), solid Br₂ and Cl₂ molecules."], "caution": "Some of these results are doubtful; see the notes after them.", "structure": {"cell": {"a": 3.426, "c": 26.33}, "sites": [["Zr", "1a", 0, 0, 0], ["Zr", "1b", 0, 0, 0.5], ["Zr", "2h", "1/3", "2/3", 0.2445], ["Br", "2h", "1/3", "2/3", 0.4288], ["Cl", "2g", 0, 0, 0.1801], ["Cl", "2g", 0, 0, 0.309], ["Cl", "2h", "1/3", "2/3", 0.0645]], "relaxed_in": "r²SCAN+rVV10", "before_relaxation": {"source": "a calculated one from the Alexandria database", "space_group": "P3m1", "cell": {"a": 3.458, "c": 29.596}, "sites": [["Zr", "1a", 0, 0, 0], ["Zr", "1a", 0, 0, 0.484], ["Zr", "1b", "1/3", "2/3", 0.2406], ["Zr", "1b", "1/3", "2/3", 0.7469], ["Br", "1a", 0, 0, 0.6832], ["Br", "1a", 0, 0, 0.8105], ["Cl", "1a", 0, 0, 0.183], ["Cl", "1a", 0, 0, 0.2982], ["Cl", "1b", "1/3", "2/3", 0.0576], ["Cl", "1b", "1/3", "2/3", 0.4264], ["Cl", "1b", "1/3", "2/3", 0.5417], ["Cl", "1b", "1/3", "2/3", 0.9424]]}}, "values": {"formation_energy_eV_per_atom": -1.901, "energy_above_hull_meV_per_atom": 8, "cohesive_energy_eV_per_atom": 4.8, "band_gap_eV": 0.67, "gap_is_direct": false, "least_direct_gap_eV": 1.5, "density_g_per_cm3": 4.57, "volume_Å3_per_atom": 22.31, "magnetic_order": "none", "dimensions_of_bonding": 2, "is_polar": false, "nearest_neighbours_Å": {"Zr–Cl": 2.61, "Zr–Br": 2.72}, "neighbours": {"Zr1 and Zr3": "6 Cl at 2.61 Å and 6 Zr at 3.43 Å [ZrCl₆ trigonal prism]", "Zr2": "6 Br at 2.72 Å and 6 Zr at 3.43 Å [ZrBr₆ trigonal prism]", "Br": "3 Zr at 2.72 Å", "Cl1, Cl2 and Cl3": "3 Zr at 2.61 Å"}, "lowest_mixture_of_other_formulas": [{"formula": "ZrCl2", "space_group": "R3m", "share_of_atoms": 0.75, "formation_energy_eV_per_atom": -2.04, "structure_is_from": "the Materials Project"}, {"formula": "ZrBr2", "space_group": "R3m", "share_of_atoms": 0.25, "formation_energy_eV_per_atom": -1.515, "structure_is_from": "our own calculations"}], "energy_above_that_mixture_meV_per_atom": 8}, "notes_on_the_results": {"notes": ["DFT reaches this structure both by itself and after a learned potential has taken the relaxation's first steps. No distortion of lower symmetry was looked for, except any that an order of spins or orbitals brings, so the crystal may be unstable against one.", "With a gap as narrow as this crystal's, r²SCAN+rVV10 can put the wrong valley lowest, as it does in Ge.", "The crystal's relaxation began in space group P3m1 with 12 atoms in the primitive cell, and ended within 0.03 Å of the higher symmetry of space group P-6m2.", "Through their 6 Cl, Zr1 and Zr3 each share edges with 6 Zr. Through its 6 Br, Zr2 shares edges with 6 Zr.", "The strongest bonds, judged by their lengths, form layers, and the shortest contact between those is Cl–Cl at 3.63 Å.", "No other structure of this formula was found to lie lower.", "No lower state came from starting with parallel or opposed spins.", "The band gap is indirect, from K to a point near k = (0.13, 0.13, 0). The least direct gap lies at Γ. Here k is in the reciprocal axes of the conventional cell.", "At its size, the gap in r²SCAN+rVV10 is typically 20 to 40% too narrow, by our tests, and can be under half the real one."]}, "run_times": {"relaxation_and_ground_state": ["The learned potential PET-MAD, first guess at the structure, which DFT may not use (12 atoms): 13 s on 4 vCPUs (AMD EPYC).", "r²SCAN+rVV10 single point, 3 runs (12 atoms): from 6 s (64 k-points, light settings) to 11 s (49 k-points, spin-polarised) on 4 vCPUs (AMD EPYC), summing to 27 s.", "r²SCAN+rVV10 single point, 3 runs: from 9 s (12 atoms, 288 k-points) to 17 s (24 atoms, 32 k-points, spin-polarised, light settings) on 16 vCPUs (Intel Xeon), summing to 39 s.", "r²SCAN+rVV10 relaxation, 4 runs (12 atoms): from 5 s (144 k-points, 2 steps) to 11 s (225 k-points, 2 steps) on 16 vCPUs, summing to 31 s.", "r²SCAN+rVV10 relaxation (12 atoms, 49 k-points, 2 steps): 14 s on 4 vCPUs (Intel Xeon).", "r²SCAN+rVV10 single point with band energies, 2 runs (12 atoms, 144 k-points): 10 s (bands at 28 k-points) and 11 s (bands at 66 k-points) on 16 vCPUs (Intel Xeon).", "Together these used 28 vCPU-minutes."]}}